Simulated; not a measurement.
{"formula": "Sr5Ge3F", "space_group": "I4/mcm", "property": "relaxed structure and formation energy", "method": {"name": "r²SCAN", "program": "dft", "known_error": "On alloys and other crystals with few anions or none in our tests, it missed measured formation enthalpies by 0.05 eV per atom and volumes by 1.5% on average. Its competing phases and elements may have used any of our builds. Put on one zero, their energies agreed within 0.13 meV per atom in nine of ten, but about one magnetic run in fifty ended in another state."}, "notes": ["A learned potential took the relaxation's first steps, and DFT finished it. No distortion of lower symmetry was looked for, except any that an order of spins or orbitals brings, so the crystal may be unstable against one.", "The hull is built from a list of measured and predicted phases of these elements, in the same method. Most of those were relaxed by a learned potential and then loosely by DFT, which in a few left the potential's cell as it was.", "The states at the Fermi level are averaged over about 0.1 eV.", "A label such as Sr1 counts that element's sites, in the structure's order.", "The formation energy is relative to fcc Sr (ferromagnetic in r²SCAN, unlike the real metal; the moments lower that metal by about 8 meV per Sr atom), diamond Ge and F₂ molecules.", "Our list of phases has no other structure of this formula, so none was compared."], "caution": "Some of these results are doubtful; see the notes after them.", "values": {"formation_energy_eV_per_atom": -1.27, "energy_above_hull_meV_per_atom": 2, "cohesive_energy_eV_per_atom": 3.66, "band_gap_eV": 0.0, "states_at_fermi_level_per_eV_per_atom": 0.44, "unenhanced_sommerfeld_coefficient_mJ_per_K2_per_mol_of_atoms": 1.04, "density_g_per_cm3": 4.32, "volume_Å3_per_atom": 28.85, "magnetic_order": "ferromagnetic", "kind_of_order_is_decided_in_this_method": true, "net_moment_μB_per_formula_unit": 0.96, "dimensions_of_bonding": 3, "is_polar": false, "nearest_neighbours_Å": {"Sr–F": 2.48, "Ge–Ge": 2.55, "Sr–Ge": 3.29}, "neighbours": {"Sr1": "6 Ge (4 at 3.29 and 2 at 3.92 Å) and 8 Sr at 3.84 Å", "Sr2": "1 F at 2.48 Å, 5 Ge (2 at 3.29, 2 at 3.42 and 1 at 3.48 Å) and 4 Sr (1 at 3.68 and 3 at 3.84 Å)", "Ge1": "10 Sr (8 at 3.42 and 2 at 3.92 Å)", "Ge2": "1 Ge at 2.55 Å and 8 Sr (6 at 3.29 and 2 at 3.48 Å)", "F": "4 Sr at 2.48 Å [FSr₄ tetrahedron, angles 102 to 114°]"}, "lowest_mixture_of_other_formulas": [{"formula": "Sr2Ge", "space_group": "Pnma", "share_of_atoms": 0.5, "formation_energy_eV_per_atom": -0.649, "structure_is_from": "the Materials Project"}, {"formula": "SrGe", "space_group": "Cmcm", "share_of_atoms": 0.333, "formation_energy_eV_per_atom": -0.721, "structure_is_from": "the Materials Project"}, {"formula": "SrF2", "space_group": "Fm-3m", "share_of_atoms": 0.167, "formation_energy_eV_per_atom": -4.24, "structure_is_from": "the Materials Project"}], "energy_above_that_mixture_meV_per_atom": 2}, "structure": {"cell": {"a": 8.142, "c": 15.67}, "sites": [["Sr", "4c", 0, 0, 0], ["Sr", "16l", 0.1666, 0.6666, 0.15], ["Ge", "4a", 0, 0, 0.25], ["Ge", "8h", 0.3891, 0.8891, 0], ["F", "4b", 0, 0.5, 0.25]], "relaxed_in": "r²SCAN", "before_relaxation": {"source": "a calculated one from the Alexandria database", "space_group": "I4/mcm", "cell": {"a": 8.2, "c": 15.75}, "sites": [["Sr", "4c", 0, 0, 0], ["Sr", "16l", 0.1669, 0.6669, 0.1494], ["Ge", "4a", 0, 0, 0.25], ["Ge", "8h", 0.388, 0.888, 0], ["F", "4b", 0, 0.5, 0.25]]}}, "notes_on_the_results": {"notes": ["The relaxed crystal is itself among the listed phases, one built by analogy with a form of Sr₅Pb₃F.", "DFT often gives a metal weak moments that the real one lacks, so this one's may not be real."]}, "run_times": {"relaxation_and_ground_state": ["The learned potential PET-MAD, first guess at the structure, which DFT may not use (18 atoms): 11 s on 4 vCPUs (AMD EPYC).", "r²SCAN single point, 2 runs (18 atoms): 16 s (75 k-points, light settings) and 21 s (16 k-points, spin-polarised) on 4 vCPUs (AMD EPYC).", "r²SCAN single point, 11 runs: from 8 s to 34 s (both of those: 18 atoms, 75 k-points, spin-polarised, light settings) on 16 vCPUs (AMD EPYC), summing to 3.3 min.", "r²SCAN relaxation, 2 runs (18 atoms, 75 k-points): 12 s (4 steps) and 22 s (spin-polarised, 5 steps) on 16 vCPUs (AMD EPYC).", "r²SCAN single point with band energies, 2 runs (18 atoms, 200 k-points, spin-polarised): 24 s (bands at 14 k-points) and 43 s (bands at 61 k-points) on 16 vCPUs (AMD EPYC).", "Together these used 83 vCPU-minutes."]}}